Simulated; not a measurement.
{"material": "amorphous SiO₂/largely crystalline HfO₂ with an oxide layer of 50% Ga and 50% Sn, at 3.6×10¹⁴ cations/cm²", "family": "thinner and thicker dipole layers between amorphous silica and largely crystalline hafnia", "design": {"dopant": "Sn", "codopant": "Ga", "share": 50, "cations": 4}, "added_cations_1e14_per_cm2": {"Ga": 1.81, "Sn": 1.81}, "method": "Learned potentials made this structure. NEP89 quenched the two films, and PET-MAD relaxed them, and then, with every mass set to 25 u, melted the middle of the stack at 5000 K, held it at 3200 K for 4.5 ps, cooled it to 1400 K in 9 ps and then to 100 K, and relaxed it. r²SCAN at 500 eV (PAW, Γ point, dipole correction) then relaxed it for up to 12 steps, towards 0.12 eV/Å. Atoms tagged 0 stayed where the potentials put them, and those tagged 2 moved as one body. The undoped stacks' and crystalline oxides' values were calculated beforehand in the DFT code, with the same PAW files. A threshold shift is the vacuum step of a blank, which is the same stack with a layer of HfO₂, less this stack's. The blank's layer has as many cations as this one. What HSE06 adds to the blank is taken from a blank with eight. No cell was tested for whether bonds still join the silica to the hafnia.", "check_against_measurements": "At this dose the method failed its check. With La, Al and Y, mean shifts from the blank were 0.165 V off, where predicting no shift gives 0.166, though the three came out in the measured order. From the stack with no layer, which wasn't the check's zero, they were 0.05 V off. The measured values were interpolated or scaled from other doses, and the other elements and quantities are unchecked at this one. No measured shift was compared for Ga. No measured shift was compared for Sn.", "limits": "There is no silicon channel, gate metal or fixed charge, and the layer was put at the interface by hand. The potentials have no explicit long-range electrostatics. PET-MAD's energies favour large dipoles more than r²SCAN's do, so it probably exaggerates differences between layers. The slab's free faces can set its gap. The melt's height is fixed by an assumed volume for each oxide, which the added thickness mostly repeats.", "note": "This is one small glass. Its step scatters from glass to glass by 0.6 to 1.2 V, depending on the layer, so only the mean of many is a prediction. A state's shares are as the DFT code divides it among the atoms, and another division would give other shares.", "zero_of_the_shifts": "The blank only adds HfO₂ to HfO₂, which should shift nothing, yet its vacuum step lies 0.21 ± 0.05 V from that of the stack with no layer, for an unknown cause. So the zero of these shifts is unsure by about that much, and those from the blank were mostly more negative than the measured ones.", "threshold_shift_of_all_cells_V": {"mean": 0.028, "standard_error": 0.079, "cells": 119, "mean_from_the_stack_with_no_layer": 0.277}, "r2SCAN": {"vacuum_step_hafnia_less_silica_eV": -0.989, "slab_gap_eV": 3.741, "highest_filled_state_shares": {"O": 0.88, "Si": 0.0, "Hf": 0.05, "Sn": 0.07, "Ga": 0.0}, "lowest_empty_state_shares": {"O": 0.57, "Si": 0.09, "Hf": 0.02, "Sn": 0.32, "Ga": 0.01}, "threshold_shift_V": 0.07, "largest_force_left_eV_per_angstrom": 0.351, "dopants": {"Ga": {"effective_coordination_number": 4.71, "oxygen_bond_angstrom": 1.906, "share_of_its_oxygens_on_Si": 0.3, "share_of_its_oxygens_on_Hf": 0.9}, "Sn": {"effective_coordination_number": 3.69, "oxygen_bond_angstrom": 2.089, "share_of_its_oxygens_on_Si": 0.62, "share_of_its_oxygens_on_Hf": 0.38}}, "Si_O_Si_bridges": 42, "oxygens_on_one_Si": 12, "O_O_bonds": 1}, "structure_from_the_learned_potentials": {"cell_angstrom": [10.5, 10.5, 28.0], "elements": "O Si O Si O O O O O O Si O Si O O O O Si O Si O O O Si O O Si O O O O Si Si Si O O Si O Si O O O O O O O Si Si Si O Si O Si Si O Si O O O O Si O Si Si O O O O O O Si O O Hf O O Hf Hf Hf Hf O Hf O O Hf O Hf Hf Hf Hf O Hf O O O Hf O O Hf Hf O O O O O O O O O O O Hf Hf O O O O O Hf O Hf Hf O Hf Hf O O O Hf O O O O O O O Hf O O O O O O O O O Sn O O Ga O O Sn O Ga", "tags": "01110011101001001010010001100110000011100011000111010000011110111111101121121222211212222111122112211222212212121121222121121112222112111112121111111111111", "positions_angstrom": [[3.092, 1.121, 7.686], [1.864, 6.508, 11.227], [5.39, 5.993, 9.762], [5.807, 9.171, 10.95], [2.183, 6.984, 5.894], [3.866, 6.94, 7.935], [1.69, 2.025, 9.911], [9.604, 8.155, 9.915], [2.479, 0.363, 11.769], [9.058, 6.115, 8.604], [2.659, 9.528, 10.805], [5.565, 9.463, 7.527], [1.804, 0.98, 8.651], [0.422, 6.067, 10.624], [3.583, 2.873, 5.871], [0.832, 9.074, 6.533], [6.475, 3.709, 10.072], [8.568, 6.41, 7.093], [2.04, 10.009, 9.383], [7.041, 9.083, 8.089], [3.903, 4.361, 8.168], [7.436, 4.274, 15.736], [1.005, 6.893, 8.206], [4.42, 4.039, 6.654], [9.868, 6.897, 6.204], [6.498, 8.161, 12.022], [7.642, 0.626, 11.705], [9.535, 0.22, 5.525], [8.294, 2.97, 8.154], [0.658, 2.222, 12.48], [4.226, 9.065, 10.678], [8.001, 0.454, 6.057], [0.483, 0.132, 6.259], [3.167, 1.306, 6.08], [6.786, 10.088, 5.32], [8.024, 4.979, 6.47], [3.49, 4.502, 12.755], [7.519, 5.774, 11.425], [8.492, 4.485, 11.914], [7.524, 7.674, 7.335], [7.779, 2.079, 5.879], [0.487, 0.898, 7.706], [6.808, 8.87, 9.658], [9.542, 6.116, 15.172], [7.997, 10.326, 7.587], [5.934, 3.531, 6.861], [3.774, 6.914, 6.29], [7.916, 3.002, 9.733], [1.977, 1.928, 11.546], [1.967, 8.14, 11.327], [7.532, 3.424, 6.803], [4.92, 4.868, 12.034], [3.947, 5.738, 9.042], [5.308, 9.598, 5.93], [4.627, 8.132, 5.579], [0.841, 7.464, 6.682], [4.285, 0.281, 5.513], [9.016, 3.887, 10.497], [6.085, 0.188, 11.402], [8.725, 9.953, 11.683], [0.026, 3.323, 13.504], [4.343, 5.45, 5.826], [10.305, 6.824, 9.341], [6.051, 5.059, 10.905], [9.853, 4.578, 12.722], [2.36, 5.701, 12.523], [3.018, 3.088, 12.016], [2.822, 5.856, 10.108], [7.622, 1.054, 13.264], [1.712, 0.873, 5.448], [9.839, 7.515, 14.42], [3.647, 4.464, 14.334], [3.746, 3.112, 20.674], [6.45, 8.528, 17.516], [0.79, 3.494, 16.984], [8.947, 8.358, 22.628], [1.176, 8.402, 16.984], [10.244, 3.107, 22.256], [2.332, 8.36, 21.156], [4.996, 3.108, 22.258], [6.467, 10.108, 20.866], [7.485, 10.152, 14.907], [8.702, 8.679, 14.556], [8.996, 6.607, 20.671], [3.718, 10.027, 18.48], [8.946, 1.36, 22.628], [10.243, 6.607, 22.256], [10.245, 10.107, 22.257], [7.58, 1.358, 21.153], [9.547, 4.38, 16.104], [9.861, 5.197, 17.952], [2.335, 4.499, 15.933], [6.816, 1.553, 15.47], [8.996, 10.107, 20.671], [3.698, 8.361, 22.632], [3.908, 3.288, 18.599], [3.482, 3.212, 16.713], [3.697, 4.864, 22.632], [2.331, 4.861, 21.157], [3.65, 6.667, 18.456], [5.843, 3.09, 17.933], [0.888, 4.858, 22.679], [3.697, 1.361, 22.631], [8.947, 4.859, 22.629], [1.218, 6.61, 20.868], [7.996, 10.113, 16.892], [8.997, 3.108, 20.67], [6.14, 8.357, 22.676], [7.85, 1.038, 19.14], [6.469, 3.107, 20.868], [0.977, 4.09, 14.527], [4.995, 10.107, 22.258], [10.22, 3.05, 18.68], [5.962, 9.074, 15.462], [6.139, 1.358, 22.679], [7.768, 8.549, 19.083], [1.218, 3.108, 20.869], [1.218, 10.11, 20.868], [7.582, 4.858, 21.153], [10.144, 8.04, 18.321], [2.33, 1.359, 21.157], [6.488, 5.146, 17.406], [0.373, 10.127, 17.12], [7.58, 8.358, 21.153], [9.404, 10.064, 18.524], [2.509, 4.796, 19.068], [0.016, 1.218, 19.091], [3.746, 10.109, 20.673], [4.994, 6.607, 22.257], [6.467, 6.607, 20.866], [3.747, 6.611, 20.672], [7.597, 5.078, 19.064], [9.802, 7.271, 12.793], [0.889, 8.358, 22.68], [4.922, 5.154, 18.696], [5.494, 0.111, 17.796], [6.958, 1.575, 17.496], [3.146, 9.145, 16.681], [8.767, 2.751, 17.391], [0.889, 1.357, 22.68], [2.404, 6.365, 16.801], [6.139, 4.857, 22.678], [5.108, 6.817, 16.788], [3.01, 1.391, 18.976], [7.609, 6.86, 17.222], [7.376, 3.658, 12.724], [8.486, 8.029, 11.568], [4.932, 8.314, 18.817], [9.402, 2.765, 14.548], [8.911, 6.64, 18.648], [2.372, 8.353, 18.992], [7.99, 1.568, 10.436], [4.127, 7.922, 15.16], [0.724, 8.036, 15.065], [7.506, 2.853, 14.368]]}, "structure_after_r2SCAN": {"cell_angstrom": [10.5, 10.5, 28.0], "elements": "O Si O Si O O O O O O Si O Si O O O O Si O Si O O O Si O O Si O O O O Si Si Si O O Si O Si O O O O O O O Si Si Si O Si O Si Si O Si O O O O Si O Si Si O O O O O O Si O O Hf O O Hf Hf Hf Hf O Hf O O Hf O Hf Hf Hf Hf O Hf O O O Hf O O Hf Hf O O O O O O O O O O O Hf Hf O O O O O Hf O Hf Hf O Hf Hf O O O Hf O O O O O O O Hf O O O O O O O O O Sn O O Ga O O Sn O Ga", "tags": "01110011101001001010010001100110000011100011000111010000011110111111101121121222211212222111122112211222212212121121222121121112222112111112121111111111111", "positions_angstrom": [[3.092, 1.121, 7.686], [1.88, 6.515, 11.225], [5.415, 5.972, 9.742], [5.831, 9.119, 10.95], [2.183, 6.984, 5.894], [3.866, 6.94, 7.935], [1.771, 2.046, 9.899], [9.61, 8.151, 9.953], [2.62, 0.375, 11.738], [9.058, 6.115, 8.604], [2.71, 9.521, 10.78], [5.565, 9.463, 7.527], [1.804, 0.98, 8.651], [0.428, 6.076, 10.634], [3.583, 2.873, 5.871], [0.832, 9.074, 6.533], [6.544, 3.704, 10.11], [8.568, 6.41, 7.093], [2.041, 10.011, 9.386], [7.041, 9.083, 8.089], [3.903, 4.361, 8.168], [7.593, 4.334, 15.62], [1.005, 6.893, 8.206], [4.42, 4.039, 6.654], [9.868, 6.897, 6.204], [6.511, 8.075, 12.0], [7.646, 0.586, 11.719], [9.535, 0.22, 5.525], [8.294, 2.97, 8.154], [0.794, 2.199, 12.441], [4.261, 9.023, 10.632], [8.001, 0.454, 6.057], [0.483, 0.132, 6.259], [3.167, 1.306, 6.08], [6.786, 10.088, 5.32], [8.024, 4.979, 6.47], [3.566, 4.549, 12.741], [7.642, 5.776, 11.355], [8.604, 4.485, 11.89], [7.524, 7.674, 7.335], [7.779, 2.079, 5.879], [0.487, 0.898, 7.706], [6.843, 8.886, 9.664], [9.808, 6.136, 15.344], [7.997, 10.326, 7.587], [5.934, 3.531, 6.861], [3.774, 6.914, 6.29], [7.956, 2.953, 9.741], [2.123, 1.934, 11.508], [1.993, 8.146, 11.324], [7.532, 3.424, 6.803], [5.007, 4.932, 12.056], [3.947, 5.738, 9.042], [5.308, 9.598, 5.93], [4.627, 8.132, 5.579], [0.841, 7.464, 6.682], [4.285, 0.281, 5.513], [9.096, 3.791, 10.514], [6.099, 0.125, 11.463], [8.695, 9.88, 11.878], [0.163, 3.283, 13.44], [4.343, 5.45, 5.826], [10.307, 6.826, 9.339], [6.119, 5.08, 10.89], [9.976, 4.565, 12.72], [2.38, 5.696, 12.522], [3.136, 3.114, 12.013], [2.832, 5.842, 10.118], [7.664, 1.122, 13.252], [1.712, 0.873, 5.448], [10.056, 7.501, 14.489], [3.696, 4.542, 14.336], [4.148, 3.207, 20.703], [6.789, 8.621, 17.532], [0.796, 4.033, 17.214], [9.348, 8.453, 22.658], [1.594, 8.492, 16.866], [10.645, 3.202, 22.286], [2.734, 8.454, 21.185], [5.397, 3.202, 22.288], [6.869, 10.202, 20.896], [7.816, 10.227, 14.895], [9.004, 8.709, 14.756], [9.398, 6.702, 20.7], [4.074, 10.091, 18.538], [9.348, 1.455, 22.658], [10.645, 6.702, 22.286], [10.646, 10.201, 22.287], [7.982, 1.452, 21.182], [9.738, 4.235, 15.912], [9.428, 5.073, 18.423], [2.456, 4.665, 15.959], [6.988, 1.576, 15.503], [9.397, 10.201, 20.701], [4.099, 8.455, 22.661], [4.229, 3.381, 18.62], [3.536, 3.385, 16.798], [4.099, 4.959, 22.662], [2.733, 4.956, 21.186], [3.999, 6.713, 18.512], [6.085, 3.159, 17.786], [1.29, 4.953, 22.708], [4.099, 1.456, 22.66], [9.349, 4.954, 22.659], [1.62, 6.704, 20.897], [8.324, 10.237, 16.922], [9.399, 3.203, 20.7], [6.542, 8.452, 22.706], [8.419, 1.384, 19.114], [6.87, 3.202, 20.897], [1.042, 3.949, 14.624], [5.396, 10.202, 22.287], [10.18, 2.921, 18.725], [6.309, 9.135, 15.494], [6.541, 1.452, 22.709], [8.22, 8.654, 19.07], [1.62, 3.203, 20.899], [1.62, 10.204, 20.898], [7.983, 4.952, 21.182], [10.629, 8.112, 18.286], [2.732, 1.454, 21.186], [6.706, 5.245, 17.222], [0.687, 10.184, 16.999], [7.982, 8.453, 21.183], [9.844, 10.179, 18.472], [2.934, 4.948, 19.096], [0.506, 1.262, 19.012], [4.148, 10.204, 20.702], [5.396, 6.702, 22.286], [6.869, 6.702, 20.896], [4.149, 6.705, 20.702], [8.048, 4.794, 18.916], [9.807, 7.229, 12.889], [1.291, 8.453, 22.71], [5.381, 5.246, 18.733], [5.899, 0.13, 17.908], [7.229, 1.613, 17.499], [3.531, 9.27, 16.65], [9.037, 2.705, 17.121], [1.291, 1.452, 22.71], [2.723, 6.499, 16.828], [6.541, 4.951, 22.708], [5.432, 6.864, 16.707], [3.444, 1.469, 18.981], [7.898, 6.865, 17.389], [7.46, 3.742, 12.733], [8.511, 7.953, 11.597], [5.326, 8.35, 18.818], [9.492, 2.707, 14.437], [9.278, 7.006, 18.697], [2.78, 8.448, 18.99], [7.996, 1.497, 10.428], [4.493, 8.04, 15.123], [1.017, 7.992, 15.013], [7.573, 2.844, 14.302]]}, "run_times": ["melt and quench of 2 cells with the learned potential PET-MAD, 64 runs (155 atoms): 1,915 to 4,981 s each on 4 vCPUs (AMD EPYC, Intel Xeon).", "r²SCAN relaxation, 128 runs (155 atoms): 108 to 999 s each on 16 vCPUs (AMD EPYC, Intel Xeon).", "HSE06 single point, 4 runs (155 atoms): 549 to 798 s each on 16 vCPUs (AMD EPYC, Intel Xeon)."]}